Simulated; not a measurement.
{"formula": "BaMgIrIn2", "space_group": "P4/mmm", "property": "optical response and colour of a metal", "method": {"name": "r²SCAN", "program": "dft", "known_error": "In our tests on 21 metals, its reflectance near 633 nm missed the measured one by 4 percentage points in the median, but by 19 to 28 in copper, TiN and AuAl₂, and in an earlier test by 38 in VN."}, "notes": ["The spectrum is that of independent particles, without local fields or spin–orbit coupling. The free electrons' damping isn't calculated, but taken as 0.1 eV. The transitions between bands are smeared by 0.1 eV, and their lifetimes, which would smooth peaks and dips, are left out.", "A reflectance is a flat surface's at normal incidence, and the colour is that of its mirror reflection in daylight. They and ε are means over polarisations. The film is free-standing and has that mean ε, and the sunlight is AM1.5G. The sphere is far smaller than the wavelength, and a value for a range is a mean over photon energy.", "These are the figures of the magnetic order that is given, and can change much with that order. The plasma energy and colour can be far off if the moments are false.", "The lowest plasmon is taken as the first energy at which ε₁ rises through zero with an ε₂ under 2, or under 5 if that zero is sharp. The strongest peak of energy loss can lie far higher. Over 8 eV ε₁ often grazes zero, so the plasmon can be many eV wide, and another zero could have counted. Its energy hasn't been tested against measurement."], "caution": "The crystal's structure or ground state is in some doubt; see the notes after the results.", "structure": {"cell": {"a": 5.188, "c": 5.111}, "sites": [["Ba", "1a", 0, 0, 0], ["Mg", "1c", 0.5, 0.5, 0], ["Ir", "1d", 0.5, 0.5, 0.5], ["In", "2e", 0, 0.5, 0.5]], "relaxed_in": "r²SCAN", "starting_structure": "a calculated one from the Alexandria database"}, "values": {"unscreened_plasma_energy_of_free_electrons_eV": 2.57, "least_unscreened_plasma_energy_over_polarisations_eV": 2.47, "polarisation_of_plasmon_and_onset": "along c", "lowest_plasmon_eV": 11.25, "interband_onset_eV": null, "reflectance_percent": {"450 nm": 50, "550 nm": 47, "633 nm": 45, "650 nm": 45}, "permittivity_at_633_nm": {"ε1": 11, "ε2": 16}, "interband_ε2": {"0.5 eV": 8.3, "0.75 eV": 7.4, "1 eV": 8.2, "1.25 eV": 10, "1.5 eV": 12, "2 eV": 16, "3 eV": 17, "5 eV": 5.0}, "colour_CIELAB": {"L*": 74, "a*": -1, "b*": -3, "C*": 3}, "sunlight_absorbed_by_an_opaque_piece_percent": 56, "daylight_through_a_10_nm_film_percent": 25, "width_of_hyperbolic_range_eV": 0.0, "absorption_of_a_small_sphere_in_water_um2_per_um3": {"400 to 700 nm": 12, "700 to 1350 nm": 4.3}, "mean_interband_ε2_from_800_to_2500_nm": 9.2}, "ground_state": {"method": "r²SCAN", "program": "dft", "energy_above_hull_meV_per_atom": 93, "magnetic_order": "ferromagnetic"}, "notes_on_the_results": {"notes": ["The free electrons' plasma energy is 2.57 eV (2.5 across c and 2.8 along c). The plasmon is given for light polarised along c, where the crystal conducts best. That polarisation's ε₁ first rises through zero at 0.75 eV, but with an ε₂ of 10 that is too damped to count as a plasmon. The lowest zero that is sharp, or has little loss, is the plasmon at 11.25 eV.", "Up to 8 eV, the mean ε₂ of the transitions between bands has a local peak of 19 at 2.7 eV. For light polarised along c, the ε₂ of the transitions between bands is already over 1 at 0.3 eV, the lowest energy that is looked at, so no onset is given. A clear window, in which it stays under 1 just above the plasmon, is looked for only where the plasmon lies under 5 eV.", "At 633 nm, depending on the polarisation, it reflects 46% across c and 43% along c, a contrast of 3 points.", "The absorption of a small sphere of it in water has no strong, clear peak between 0.5 and 5 eV, but rises to 93 μm² per μm³ by 5 eV. The sphere's plasmon needs ε₁ near −3.5 and a small ε₂.", "From 4.75 eV to 5.83 eV, ε₁ is negative for one polarisation and positive for another, and that is the widest of several such stretches. But to count as hyperbolic it has to be larger in size than ε₂ in both, and no such range is 0.05 eV wide. Within that stretch it comes nearest at 5.40 eV, where ε is −2.6 + 4.1i across c and 1.2 + 5.2i along c.", "The remaining notes are on the crystal's structure and ground state.", "DFT often gives a metal weak moments that the real one lacks, so this one's may not be real."]}, "run_times": {"this_property": ["r²SCAN single point with independent-particle optics (5 atoms, 640 k-points, 320-point k-mesh for the optics, 82 bands, k·p interpolation between the k-points, spin-polarised): 1.8 min on 4 vCPUs (Intel Xeon)."]}}